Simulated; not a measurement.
{"formula": "Ca2Cu4Zn3Al", "space_group": "P-4m2", "property": "Bader charges", "method": {"name": "r²SCAN, with Bader's analysis of the density", "program": "our DFT code", "known_error": "In our tests on over 100 crystals, our DFT code's and VASP's mean charges of an element differed by 0.01 e in the median, and by about 0.3 e at most, in perchlorates, where our DFT code's match a calculation with all the electrons."}, "notes": ["Sites are numbered by element in the order of the structure's list, and are given only where an element's atoms differ by 0.05 e or more.", "A Bader charge is not an oxidation state: in a salt it's usually smaller, and in an alloy it also counts how the atoms share the space.", "Our own script averages the atoms' charges, and gives any maximum of the density on a bond between two like atoms of a non-metal or metalloid to those atoms.", "Electrons between the atoms, as in an electride, count as an atom's unless the density has a maximum there."], "structure": {"cell": {"a": 4.061, "c": 10.517}, "sites": [["Ca", "2g", 0, 0.5, 0.2473], ["Cu", "1a", 0, 0, 0], ["Cu", "1b", 0.5, 0.5, 0], ["Cu", "2g", 0, 0.5, 0.6382], ["Zn", "1c", 0.5, 0.5, 0.5], ["Zn", "2g", 0, 0.5, 0.8711], ["Al", "1d", 0, 0, 0.5]], "relaxed_in": "r²SCAN", "starting_structure": "a calculated one from the Alexandria database"}, "values": {"mean_charges_e": {"Ca": 1.41, "Cu": -0.77, "Zn": -0.26, "Al": 1.06}, "charges_of_unlike_sites_e": {"Cu1": -0.36, "Cu2": -0.37, "Cu3": -1.18, "Zn1": -0.2, "Zn2": -0.29}, "mean_basin_volumes_Å3": {"Ca": 13.9, "Cu": 19.6, "Zn": 18.1, "Al": 12.7}}, "ground_state": {"method": "r²SCAN", "program": "our DFT code", "energy_above_hull_meV_per_atom": 70, "magnetic_order": "none"}, "run_times": {"this_property": ["Our DFT code, r²SCAN single point with Bader charges (10 atoms, 486 k-points): 66 s on 4 vCPUs (Intel Xeon)."]}}